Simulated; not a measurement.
{"formula": "RhAu5Zn6", "space_group": "Immm", "property": "electric field gradients and quadrupole couplings", "method": {"name": "r²SCAN", "program": "dft", "known_error": "These runs use's own PAW data, which differ from the ground state's."}, "notes": ["The gradients are for atoms at rest. Vzz is the tensor's principal value of largest size. A coupling is the size of eQVzz/h, for the isotope's tabulated quadrupole moment Q (Stone, IAEA, INDC(NDS)-0833, 2021). A site's number counts its element's sites in the structure's order.", "Spin–orbit coupling is left out, which can move the gradients at and beside Au. In our tests it moved some heavy elements' by next to nothing, and Bi's in Bi₂Se₃ by over half."], "caution": "Some of these results are doubtful; see the notes after them.", "structure": {"cell": {"a": 4.464, "b": 6.068, "c": 13.473}, "sites": [["Rh", "2a", 0, 0, 0], ["Au", "2d", 0.5, 0, 0.5], ["Au", "4i", 0, 0, 0.3312], ["Au", "4j", 0.5, 0, 0.1689], ["Zn", "4h", 0, 0.2627, 0.5], ["Zn", "8l", 0, 0.244, 0.1608]], "relaxed_in": "r²SCAN", "starting_structure": "a calculated one from the Alexandria database"}, "values": {"sites": {"Rh": {"Vzz_1e21_V_per_m2": 0.72, "asymmetry": 0.44}, "Au1": {"Vzz_1e21_V_per_m2": -16.9, "asymmetry": 0.01, "Vzz_axis": "along b", "isotope": "197Au", "quadrupole_coupling_size_MHz": 223, "highest_NQR_line_MHz": 112}, "Au2": {"Vzz_1e21_V_per_m2": 2.91, "asymmetry": 0.79, "Vzz_axis": "along c", "isotope": "197Au", "quadrupole_coupling_size_MHz": 38.5, "highest_NQR_line_MHz": 21.2}, "Au3": {"Vzz_1e21_V_per_m2": 2.89, "asymmetry": 0.38, "Vzz_axis": "along b", "isotope": "197Au", "quadrupole_coupling_size_MHz": 38.3, "highest_NQR_line_MHz": 19.6}, "Zn1": {"Vzz_1e21_V_per_m2": -2.19, "asymmetry": 0.65, "isotope": "67Zn", "quadrupole_coupling_size_MHz": 6.47, "highest_NQR_line_MHz": 1.81}, "Zn2": {"Vzz_1e21_V_per_m2": -1.62, "asymmetry": 0.13, "isotope": "67Zn", "quadrupole_coupling_size_MHz": 4.78, "highest_NQR_line_MHz": 1.43}}}, "ground_state": {"method": "r²SCAN", "program": "dft", "energy_above_hull_meV_per_atom": 29, "magnetic_order": "none"}, "notes_on_the_results": {"notes": ["At Au2, a coarser mesh of k-points changes the gradient by 23%.", "At Au3, a coarser mesh of k-points changes the gradient by 12%.", "By Löwdin's projections in the DFT code, Au1's d orbitals hold 9.77 electrons, and dxy + dx²−y² − (dxz + dyz)/2 − dz² is +0.02, with z along the axis of Vzz; Au2's d orbitals hold 9.79 electrons, and dxy + dx²−y² − (dxz + dyz)/2 − dz² is 0.00, with z along the axis of Vzz; Au3's d orbitals hold 9.78 electrons, and dxy + dx²−y² − (dxz + dyz)/2 − dz² is 0.00, with z along the axis of Vzz. These counts move charge from anions to cations, so they compare only between sites with like neighbours, and to about 0.03 electron. A positive imbalance makes Vzz more positive, but uneven p orbitals, which aren't counted, often outweigh it.", "The gradient at Au1, Au2 and Au3 is less sure than the known error says. Those of linear gold(I) were 11 to 38% too small, and those of square-planar gold(III) up to 1.9 mm/s off, most of all where the measured one is near zero.", "At Rh, Zn1 and Zn2, a coarser mesh of k-points may change the gradient by up to a quarter, or by 0.04 × 10²¹ V/m² where it is small."]}, "run_times": {"this_property": ["r²SCAN single point with electric field gradients (12 atoms, 1,125 k-points): 2.3 min on 4 vCPUs (Intel Xeon).", "r²SCAN single point with electric field gradients on a coarser k-mesh as a check (12 atoms, 480 k-points): 73 s on 4 vCPUs (Intel Xeon).", "r²SCAN single point (12 atoms, 480 k-points): 47 s on 4 vCPUs (AMD EPYC).", "Together these used 17 vCPU-minutes."]}}